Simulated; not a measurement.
{"step": "NH3* → NH2* + H*", "covered_by": "(CH3)3CN*, 5 in the cell, or 3.0 a nm²", "face": "Mo(321)", "about": "Part of a network of reactions for the thermal atomic layer deposition of Mo on itself. The slab was cut from the crystal at rev-vdW-DF2's lattice (a = 3.149 Å), and is 8.2 Å thick, with its lowest 45% of atoms held. It has narrow (110) terraces, between close-packed steps. In rev-vdW-DF2's tests of this slab with Cl, CO and an adatom, a finer k-mesh than the energies' moved an energy of adsorption by up to 0.02 eV (0.9%), a wider cell (where the site was the same) by 0.010 eV (0.5%), and more held layers by 0.007 eV (0.4%), where the percentages are of those energies' mean size.", "method": "Plane-wave PAW DFT in our DFT code. rev-vdW-DF2 made the structures and vibrations, from starts that learned potentials proposed, and r²SCAN+rVV10, optB88-vdW and RPBE are single points on those structures. optB88-vdW is close kin to rev-vdW-DF2, so their agreement shows little. RPBE has no dispersion, so it binds large fragments too weakly, to the slab and to each other. A star marks what is adsorbed. Energies are electronic, with no zero-point energy unless they say so. PET-MAD ran with D3 dispersion. The slab is Mo99, with its lowest 45 atoms held, in a cell of 1.67 nm² by 27.5 Å, with a dipole correction. Its k-mesh is 2×2 shifted for structures and 2×2 shifted for energies, which are extrapolated from a Gaussian smearing of 0.2 eV. Each energy had a search for lower electronic states. rev-vdW-DF2's also tested for a magnet, and the other methods have spin only where it found one. In a bond or a structure the slab's atoms are marked (s) and the layer's (l), and z is from the slab's highest atom under the layer alone. Atoms count as bonded within 1.22 times the sum of their covalent radii plus 0.1 Å, and hollows of different stacking aren't told apart. Wavenumbers are with the slab held still, so by the reduced mass the stretch of a bond to one of its atoms is too low, by up to about half where that atom is much the lighter. The layer is held still too, so the stretch of a heavy atom's bond to one of its light atoms can be several times too low. The layer's copies are spectators, and whatever the equation names is added to them. Every structure has that same count, which stay whole on the slab but are arranged anew, and its energy is taken against the layer alone, as its own search arranged it, which needn't be the lowest way. What is added can squeeze the spectators into the rest of a small cell, which can cost more than on a wide face at this coverage. Only a metal atom that is added, bare or in a complex, may bond to spectators, and not if one of its ligands is their like. Any other bond to one counts as another species, and so as another step. Whether such a layer would form, or last at a process's temperature, isn't tested here. Each reactant and product is at its lowest found, in a cell of its own with the whole layer.", "the_layer_alone_in_rev-vdW-DF2": {"copies_by_their_bonds": {"N to 3 Mo": 4, "N to 2 Mo": 1}}, "search": "The learned potential PET-MAD began 18 scans and 40 guesses with the bonds half made, tried tops in 64 further arrangements of the spectators, and refined the lowest. DFT tried 3 of its lowest paths, and a lower one may exist. Moves between sites, of the spectators too, are taken to be faster than the step.", "known_errors": ["Against 15 barriers of small molecules on Ru, Rh, Ir and NiAl, derived from measurements (three are those of functionals that match molecular beams, one of them RPBE), the mean absolute error was 0.41 eV (46% of the mean size) in rev-vdW-DF2, 0.50 (55%) in r²SCAN+rVV10, 0.35 (39%) in optB88-vdW and 0.16 (18%) in RPBE. On average rev-vdW-DF2 put the 7 from the gas 0.56 eV (77%) too low, the 5 splittings on the surface 0.29 eV (31%) too low and the 3 recombinations 0.28 eV (22%) too high. In rev-vdW-DF2, 29 differences between them of over 0.2 eV (0.87 on average) were 58% off, and 86% had the right sign. So rev-vdW-DF2 missed our pass mark (0.2 eV and 25%, with differences under 50% off and 85% right in sign). RPBE met it. Trends between faces are barely tested. No measured case had a halogen, a precursor or a large ligand, or was on Mo or a silicide.", "That check is of clean faces. Among spectators only two values were checked, water's binding among O on Ru and CO's barrier to burning among O on Rh (with 0.44 of a layer, against the measured 0.5), and the mean absolute error was 0.18 eV (20% of the mean size) in rev-vdW-DF2, 0.33 (37%) in r²SCAN+rVV10, 0.18 (21%) in optB88-vdW and 0.27 (30%) in RPBE. These are too few for a pass.", "A lower arrangement may exist. A fragment that is no step's reactant has seldom had such a start.", "Of 161 random states and tops on covered faces, a search twice as long from another seed found one lower by over 0.1 eV for 29 (18%), by 1.12 eV at most, and only a higher one for 25. It found one for 1 of the 2 that had none.", "In 14 random cases with no spin in the narrower cells, VASP's r²SCAN+rVV10 gave the saddles' heights over their two ends within 0.008 eV of this program's on average (1.0% of their mean size), and 0.04 eV at worst."], "outcome": "The top is a saddle that was converged on DFT's forces, with a negative curvature along its mode. DFT relaxations from its two sides gave the structures before and after it. Those could stop at 0.05 eV/Å, so either may be a shelf and no true minimum.", "top_above_the_reactants_eV": {"covered": {"rev-vdW-DF2": 0.73, "r²SCAN+rVV10": 0.69, "optB88-vdW": 0.82, "RPBE": 1.2, "range": "0.51 eV, 59% of their mean size (0.13 eV without RPBE)"}, "clean": {"rev-vdW-DF2": 0.65, "r²SCAN+rVV10": 0.62, "optB88-vdW": 0.68, "RPBE": 0.74}}, "top_above_the_free_molecule_eV": {"covered": {"rev-vdW-DF2": -0.28, "r²SCAN+rVV10": -0.4, "optB88-vdW": -0.21, "RPBE": 0.91, "range": "1.31 eV, 291% of their mean size (0.19 eV without RPBE)", "signs": "differ, but only by RPBE's"}, "clean": {"rev-vdW-DF2": -0.54, "r²SCAN+rVV10": -0.67, "optB88-vdW": -0.51, "RPBE": -0.02}}, "top_above_the_products_eV": {"covered": {"rev-vdW-DF2": 2.1, "r²SCAN+rVV10": 2.26, "optB88-vdW": 2.18, "RPBE": 2.56, "range": "0.46 eV, 20% of their mean size (0.16 eV without RPBE)"}, "clean": {"rev-vdW-DF2": 1.95, "r²SCAN+rVV10": 2.09, "optB88-vdW": 1.99, "RPBE": 1.98}}, "reaction_energy_eV": {"covered": {"rev-vdW-DF2": -1.37, "r²SCAN+rVV10": -1.57, "optB88-vdW": -1.36, "RPBE": -1.35, "range": "0.22 eV, 16% of their mean size (0.21 eV without RPBE)", "signs": "agree"}, "clean": {"rev-vdW-DF2": -1.3, "r²SCAN+rVV10": -1.47, "optB88-vdW": -1.31, "RPBE": -1.24}}, "rise_of_the_top_from_the_clean_face_eV": {"rev-vdW-DF2": 0.26, "r²SCAN+rVV10": 0.27, "optB88-vdW": 0.29, "RPBE": 0.92, "range": "0.66 eV, 152% of their mean size (0.03 eV without RPBE)", "signs": "agree"}, "rates": {"about": "By transition-state theory, at kT/h over the highest in free energy of the top and the two sides, with no tunnelling, diffusion or count of equivalent paths. Where two fragments meet, a constant is per site, and is to be multiplied by both coverages. The adsorbate's atoms vibrate harmonically on a rigid slab, with imaginary modes and those under 50 cm⁻¹ raised to that, which understates the entropy of what is loosely bound. They leave out the layer's own vibrations and the entropy of its arrangements.", "°C": [200, 300, 400], "forward": {"rev-vdW-DF2_zero_point_change_to_the_top_eV": -0.2, "rev-vdW-DF2_prefactor_over_the_top_at_300_°C_per_s": "3.6e+12", "log10_rate_constant_per_s": {"rev-vdW-DF2": [6.9, 7.9, 8.6], "r²SCAN+rVV10": [7.2, 8.2, 8.9], "optB88-vdW": [5.9, 7.1, 7.9], "RPBE": [1.8, 3.7, 5.1], "range": [5.4, 4.5, 3.8], "range_without_RPBE": [1.3, 1.1, 1.0]}}, "backward": {"rev-vdW-DF2_zero_point_change_to_the_top_eV": -0.06, "rev-vdW-DF2_prefactor_over_the_top_at_300_°C_per_s": "1.6e+13", "log10_rate_constant_per_s": {"rev-vdW-DF2": [-8.5, -4.7, -2.0], "r²SCAN+rVV10": [-10.3, -6.1, -3.2], "optB88-vdW": [-9.4, -5.4, -2.6], "RPBE": [-13.4, -8.7, -5.4], "range": [4.9, 4.0, 3.4], "range_without_RPBE": [1.8, 1.4, 1.2]}}, "from_the_gas": {"about": "Of an ideal gas that is trapped at every collision, and then either leaves or takes this step, on 15 sites a nm². It assumes a free way to where the path begins, which may be a ready hole in the layer, so the real chance may be orders of magnitude lower.", "collisions_per_site_and_s_at_10_Pa": [20000.0, 18000.0, 16000.0], "log10_chance_per_collision_if_the_way_in_is_free": {"rev-vdW-DF2": [-0.1, -0.2, -0.5], "r²SCAN+rVV10": [0.0, 0.0, -0.1], "optB88-vdW": [-0.3, -0.6, -0.8], "RPBE": [-11.8, -10.3, -9.1], "range": [11.8, 10.3, 9.0], "range_without_RPBE": [0.3, 0.6, 0.7]}}}, "in_rev-vdW-DF2": {"apart": {"NH3*": "N to 1 Mo", "H*": "H to 2 Mo", "NH2*": "N to 2 Mo"}, "along_the_path": {"before": {"eV_against_the_top_on_the_structures_mesh": -0.59, "parting_N1–H3_Å": 1.03, "bonded": "N to 1 Mo"}, "top": {"eV_against_the_top_on_the_structures_mesh": 0.0, "parting_N1–H3_Å": 1.34, "bonded": "N to 2 Mo; H to 1 Mo"}, "after": {"eV_against_the_top_on_the_structures_mesh": -1.76, "parting_N1–H3_Å": 2.73, "bonded": "N to 2 Mo; H to 3 Mo"}}, "at_the_top": {"bonds_to_the_slab_Å": {"N1–Mo(s)": [2.29, 2.31], "H3–Mo(s)": [1.93]}, "own_bonds_Å": {"N1–H2": 1.03, "N1–H3": 1.34, "N1–H4": 1.03}, "bader_charge_e": -0.32, "bader_charges_e": {"N1": -1.14, "H2": 0.35, "H3": 0.09, "H4": 0.38}, "work_function_eV": {"the_layer_alone": 3.45, "with_it": 3.3}, "wavenumbers_cm-1": "1293i 166 198 396 434 543 767 1061 1370 1503 3249 3337", "to_the_nearest_spectators_Å": ["H2–H(l) 2.05", "H4–H(l) 2.24", "H4–C(l) 2.78"], "structure_Å": "N1 0.00 0.00 1.41; H2 0.26 -0.12 2.40; H3 0.62 1.00 0.76; H4 -0.88 0.54 1.37; Mo(s) -0.63 -1.66 -0.05; Mo(s) 1.69 -0.36 -0.10; H(l) 1.77 -1.34 3.05; H(l) -0.84 2.47 2.50; C(l) -3.46 1.11 2.24"}}, "notes": ["Some of the clean face's values are from a cell of another width."], "doubts": ["The barrier to getting through the layer from the gas has no estimate here, and may be what limits this step."], "run_times": ["a search for a fragment's layers with the learned potential PET-MAD (225 atoms): 6,111 s on 16 vCPUs (AMD EPYC).", "anneals by molecular dynamics, and relaxations with a learned potential, and not DFT (169 atoms): 160 s on one shared H100.", "relaxations with a learned potential, and not DFT (169 atoms): 2 s on one shared H100.", "rev-vdW-DF2 relaxation of a slab in our DFT code, 5 runs (169 atoms): 235 to 1,003 s each on 16 vCPUs (AMD EPYC, Intel Xeon).", "rev-vdW-DF2 single point on a slab in our DFT code, with a search for lower electronic states, 3 runs (169 to 173 atoms): 89 to 1,796 s each on 16 vCPUs (AMD EPYC, Intel Xeon).", "a search for a fragment's poses with the learned potential PET-MAD (103 atoms): 135 s on 16 vCPUs (Intel Xeon).", "a search for a step's saddles with the learned potential PET-MAD, 2 runs (103 to 173 atoms): 880 to 2,120 s each on 16 vCPUs (AMD EPYC).", "a search for a fragment's poses among spectators with the learned potential PET-MAD (173 atoms): 848 s on 16 vCPUs (Intel Xeon).", "rev-vdW-DF2 search for a saddle and its ends in our DFT code, with the learned potential PET-MAD choosing the steps (173 atoms): 2,211 s on 16 vCPUs (AMD EPYC).", "r²SCAN+rVV10 single point on a slab in our DFT code, with a search for lower electronic states, 2 runs (169 to 173 atoms): 481 to 500 s each on 16 vCPUs (AMD EPYC, Intel Xeon).", "optB88-vdW single point on a slab in our DFT code, with a search for lower electronic states, 2 runs (169 to 173 atoms): 103 to 157 s each on 16 vCPUs (AMD EPYC, Intel Xeon).", "RPBE single point on a slab in our DFT code, with a search for lower electronic states, 2 runs (169 to 173 atoms): 87 to 99 s each on 16 vCPUs (AMD EPYC, Intel Xeon).", "rev-vdW-DF2 force constants of an adsorbate by finite differences in our DFT code (173 atoms): 1,626 s on 16 vCPUs (Intel Xeon)."]}